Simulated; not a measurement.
{"formula": "Ni8RuPt2", "space_group": "P-1", "property": "orbital make-up of the electronic states", "method": {"name": "r²SCAN, with Löwdin's projections of the states", "program": "our DFT code", "known_error": "In our tests on 61 crystals, our DFT code and VASP agreed within 0.05 eV on a centre and 1 point on a share nine times in ten, but another choice of orbitals often changes a share by 10 to 60% of itself, and typically moves a centre by 0.1 eV, or by 0.3 for an early metal's d and 0.7 for a metal's p."}, "notes": ["Our DFT code projects the states on free atoms' orbitals, made orthogonal by Löwdin's method, and our own script averages over energy, so counts and shares are approximate.", "A shell's centre is the mean energy of the middle 80% of its filled states, over all its element's atoms, and its marks are the means around their 10% and 90% points. Its count includes its share of the bonds, so a formally empty shell has one too.", "Energies are from the Fermi level, and states are counted down to −12 eV. A shell may have gaps between its marks, so its centre is a mean and needn't be a level. Weight in a distant band can pull a mark far out, and the centre too.", "Densities of states are of both spins, and are converged to about 5%, except beside narrow peaks and in dips. Those at the Fermi level are averaged over about 0.1 eV, so beside a steep edge they take in its tail.", "The rest of the states lies in shells that aren't named, such as most elements' outer s, or in no orbital, as between the atoms. Most metals' empty p shells aren't projected on, so their neighbours' counts and shares take in part of that weight.", "These states are calculated without spin–orbit coupling, which would split Pt 5d.", "The remaining notes are on the crystal's structure and ground state.", "The magnetic orders were compared without spin–orbit coupling, which is strong on Ru, and can change which is lowest.", "r²SCAN can give a metal moments that are too large, or that the real one lacks, and can choose the wrong order."], "values": {"filled_shells": {"Ni 3d": {"electrons_per_atom": 8.8, "centre_eV": -2.21, "lower_mark_eV": -4.4, "upper_mark_eV": -0.7}, "Ru 4d": {"electrons_per_atom": 7.4, "centre_eV": -2.96, "lower_mark_eV": -5.6, "upper_mark_eV": -0.5}, "Pt 5d": {"electrons_per_atom": 9.0, "centre_eV": -4.13, "lower_mark_eV": -5.9, "upper_mark_eV": -1.1}}, "states_at_the_fermi_level_per_eV_per_atom": 0.99, "mean_states_per_eV_per_atom_in_ranges_from_the_fermi_level": {"−1.5 to 0 eV": 1.66, "−0.3 to 0 eV": 1.1, "0 to 0.3 eV": 1.05, "0 to 1.5 eV": 0.72}, "shares_at_the_fermi_level_percent": {"Ni 3d": 75, "Pt 5d": 9, "Ru 4d": 8, "the rest": 8}, "states_at_the_fermi_level_per_eV_per_atom_of_its_element": {"Ni 3d": 1.02, "Ru 4d": 0.83, "Pt 5d": 0.5}}, "structure": {"cell": {"a": 4.428, "b": 4.427, "c": 6.796, "alpha": 96.38, "beta": 90.71, "gamma": 99.25}, "sites": [["Ni", "2i", 0.0895, 0.5423, 0.1819], ["Ni", "2i", 0.1803, 0.0982, 0.3642], ["Ni", "2i", 0.2625, 0.6325, 0.5459], ["Ni", "2i", 0.4553, 0.7251, 0.9067], ["Ru", "1a", 0, 0, 0], ["Pt", "2i", 0.3702, 0.185, 0.7234]], "relaxed_in": "r²SCAN", "starting_structure": "a calculated one from the Alexandria database"}, "ground_state": {"method": "r²SCAN", "program": "our DFT code", "energy_above_hull_meV_per_atom": 49, "magnetic_order": "ferromagnetic"}, "notes_on_the_results": {"notes": ["Within 1.5 eV of the Fermi level the density of states, per eV and atom and averaged over about 0.1 eV, is highest (2.44) at the lower end of that range. Within 1.5 eV of the Fermi level it is lowest (0.32) at the upper end of that range."]}, "run_times": {"this_property": ["Our DFT code, r²SCAN single point with density of states (11 atoms, 384 k-points, 2,250-point k-mesh for the density of states, spin-polarised): 7.1 min on 16 vCPUs (Intel Xeon)."]}}